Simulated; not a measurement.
{"material": "amorphous SiO₂/largely crystalline HfO₂ with an oxide layer of 50% Al and 50% Eu", "family": "dipole layers between amorphous silica and largely crystalline hafnia", "design": {"dopant": "Eu", "codopant": "Al", "share": 50}, "added_cations_1e14_per_cm2": {"Al": 3.63, "Eu": 3.63}, "method": "Learned potentials made this structure. NEP89 quenched the two films, and PET-MAD relaxed them, and then, with every mass set to 25 u, melted the middle of the stack at 5000 K, held it at 3200 K for 4.5 ps, cooled it to 1400 K in 9 ps and then to 100 K, and relaxed it. r²SCAN in VASP at 420 eV (PAW, Γ point, dipole correction) then relaxed it for up to 12 steps, towards 0.12 eV/Å. Atoms tagged 0 stayed where the potentials put them, and those tagged 2 moved as one body. A threshold shift is the vacuum step of a blank, which is the same stack with a layer of HfO₂, less this stack's. The learned potential is poor for open 4f shells, so it melted Y in place of Eu, and only the DFT relaxation tells the two apart. There Eu is trivalent, with its 4f electrons held in the core, so their levels are left out of the gap. Our DFT code has no PAW file of Eu, Gd or Yb with 4f in the core, so VASP calculated these cells. The undoped ones are our DFT code's.", "check_against_measurements": "This method missed its check: for six elements, differences between mean shifts were 0.32 V off, where 0.25 was allowed and predicting no change gives 0.44. That supports a large change's direction, and not its size. The other quantities are unchecked. Measured with Al alone, in other stacks: +40 mV for each 10¹⁴/cm² (Suarez-Segovia et al., IEEE Electron Device Letters), and +0.12 V for 0.56 nm of its oxide (Zheng et al., IEEE Transactions on Electron Devices, 2022). No measured shift was compared for Eu.", "limits": "There is no silicon channel, gate metal or fixed charge, and the layer was put at the interface by hand. The potentials have no explicit long-range electrostatics. PET-MAD's energies favour large dipoles more than r²SCAN's do, so it probably exaggerates differences between layers. The slab's free faces can set its gap. The melt's height is fixed by an assumed volume for each oxide, which the added thickness mostly repeats.", "note": "This is one small glass. Its step scatters from glass to glass by 0.6 to 1.2 V, depending on the layer, so only the mean of many is a prediction. A state's shares are of its weight inside VASP's PAW spheres, and another division would give other shares.", "zero_of_the_shifts": "The blank only adds HfO₂ to HfO₂, which should shift nothing, yet its vacuum step lies 0.26 ± 0.05 V from that of the stack with no layer, for an unknown cause. So the zero of these shifts is unsure by about that much, and those from the blank were mostly more negative than the measured ones. This layer's mean shift is negative from the blank and positive from the stack with no layer, so the calculation doesn't show which way it moves a threshold.", "threshold_shift_of_all_cells_V": {"mean": -0.202, "standard_error": 0.072, "cells": 128, "mean_from_the_stack_with_no_layer": 0.062}, "r2SCAN": {"vacuum_step_hafnia_less_silica_eV": -1.104, "slab_gap_eV": 4.067, "highest_filled_state_shares": {"Si": 0.0, "O": 0.92, "Hf": 0.06, "Al": 0.0, "Eu": 0.02}, "lowest_empty_state_shares": {"Si": 0.01, "O": 0.19, "Hf": 0.69, "Al": 0.03, "Eu": 0.09}, "threshold_shift_V": -0.44, "largest_force_left_eV_per_angstrom": 0.299, "dopants": {"Al": {"effective_coordination_number": 4.12, "oxygen_bond_angstrom": 1.79, "share_of_its_oxygens_on_Si": 0.2, "share_of_its_oxygens_on_Hf": 0.87}, "Eu": {"effective_coordination_number": 5.34, "oxygen_bond_angstrom": 2.322, "share_of_its_oxygens_on_Si": 0.41, "share_of_its_oxygens_on_Hf": 0.73}}, "Si_O_Si_bridges": 42, "oxygens_on_one_Si": 12, "O_O_bonds": 0}, "structure_from_the_learned_potentials": {"cell_angstrom": [10.5, 10.5, 29.0], "elements": "Si O Si Si Si O O O O Si O O Si O O O O O Si O O Si O O Si Si O Si O Si O O O O Si O O Si O Si O O O Si Si O Si Si Si O Si O O O Si O O O O O O O O Si O O O O O Si O O Hf O Hf O O O O O O Hf O O O Hf Hf O Hf O O Hf Hf Hf O O Hf O Hf O O Hf Hf Hf O Hf O O O Hf O O Hf Hf Hf O O O O O O Hf O O Hf O O O O O O O O O O Hf O O Hf Hf O O O O Al O O Eu O O O Eu O O Eu Al Al O O O Al Eu O O", "tags": "00001001110001000001110011011001110110111000011011000011100110111100100022121212221221212222211121112112212222112212212112211122222111111211111111111111111111111111", "positions_angstrom": [[8.664, 9.329, 6.444], [10.185, 8.838, 6.383], [7.684, 6.596, 6.297], [7.259, 2.282, 8.723], [9.22, 7.621, 11.459], [2.057, 10.131, 6.365], [5.978, 1.662, 7.93], [2.314, 5.893, 11.433], [4.27, 7.198, 12.495], [2.861, 2.433, 9.224], [9.453, 3.037, 5.451], [3.985, 9.291, 7.841], [4.941, 5.082, 6.471], [9.867, 10.364, 9.361], [10.035, 4.465, 7.7], [1.264, 8.725, 8.429], [8.048, 9.364, 7.964], [1.68, 3.224, 8.497], [7.469, 8.053, 8.764], [3.276, 9.788, 12.901], [3.606, 7.392, 9.827], [2.003, 10.427, 13.715], [6.226, 5.941, 5.954], [8.746, 0.332, 5.834], [5.264, 4.395, 9.407], [3.812, 6.454, 11.152], [8.416, 2.32, 7.608], [9.089, 0.729, 10.517], [4.253, 3.157, 9.394], [5.539, 1.998, 6.384], [4.389, 0.881, 6.113], [9.953, 6.135, 11.898], [0.065, 8.23, 10.771], [7.753, 1.422, 9.968], [3.386, 0.126, 7.155], [2.378, 2.265, 10.762], [0.417, 4.741, 10.122], [2.026, 5.938, 6.318], [8.665, 7.868, 12.954], [4.661, 10.15, 11.955], [6.76, 3.744, 9.312], [6.88, 1.986, 5.461], [7.811, 8.13, 5.696], [4.512, 8.522, 9.142], [0.859, 4.606, 8.614], [10.239, 1.832, 10.944], [1.222, 1.298, 11.266], [1.22, 8.806, 6.808], [0.844, 5.274, 11.562], [4.913, 5.313, 10.705], [9.922, 4.499, 6.071], [8.8, 5.603, 5.675], [1.813, 5.718, 7.919], [5.887, 7.891, 8.623], [6.913, 5.374, 15.245], [0.853, 4.302, 12.847], [5.851, 9.367, 12.792], [4.932, 5.23, 8.074], [3.539, 5.602, 5.852], [1.548, 10.318, 10.669], [1.844, 9.833, 17.242], [0.9, 5.006, 5.554], [4.664, 9.646, 10.408], [0.58, 9.366, 9.75], [8.713, 10.35, 11.769], [8.055, 7.802, 10.289], [4.967, 3.49, 6.16], [1.839, 7.519, 6.065], [0.896, 9.418, 14.272], [8.409, 1.913, 6.037], [7.998, 6.759, 7.912], [3.024, 1.074, 8.398], [6.322, 4.944, 22.024], [7.434, 3.194, 21.733], [5.264, 10.148, 19.399], [10.155, 10.192, 21.536], [4.752, 2.556, 17.234], [7.764, 1.445, 23.547], [6.844, 1.52, 14.641], [4.956, 1.442, 23.499], [10.154, 3.187, 21.532], [3.658, 10.191, 23.122], [0.837, 1.192, 19.756], [2.186, 10.191, 21.73], [7.435, 10.196, 21.734], [7.48, 5.236, 18.171], [1.07, 1.441, 22.013], [3.712, 5.233, 18.99], [1.072, 8.442, 22.015], [2.514, 8.442, 23.545], [2.513, 1.444, 23.538], [8.91, 3.192, 23.12], [1.072, 4.94, 22.014], [8.681, 2.485, 15.444], [10.345, 3.674, 15.209], [6.298, 5.092, 19.742], [6.323, 8.446, 22.022], [3.475, 0.879, 19.625], [0.035, 2.68, 18.662], [1.317, 6.451, 17.791], [4.906, 10.194, 21.539], [4.886, 6.902, 19.422], [0.151, 10.303, 16.03], [8.909, 10.194, 23.122], [7.766, 4.943, 23.549], [10.388, 6.79, 19.417], [10.208, 1.442, 23.492], [4.956, 4.943, 23.498], [2.184, 6.692, 21.732], [6.32, 1.445, 22.023], [4.758, 0.306, 15.124], [6.733, 8.696, 15.279], [3.658, 6.691, 23.124], [3.656, 3.192, 23.122], [7.563, 8.283, 17.068], [10.153, 6.69, 21.532], [4.956, 8.441, 23.495], [6.191, 8.425, 19.97], [2.513, 4.941, 23.544], [8.592, 6.947, 18.589], [6.024, 1.46, 19.822], [8.912, 6.692, 23.123], [7.766, 8.448, 23.549], [2.274, 0.77, 15.142], [2.08, 10.051, 19.261], [10.211, 1.572, 17.053], [4.905, 6.692, 21.539], [10.208, 4.94, 23.488], [4.905, 3.192, 21.54], [2.185, 3.193, 21.727], [10.208, 8.437, 23.491], [3.636, 8.562, 19.347], [6.067, 6.976, 17.781], [6.93, 10.039, 17.818], [0.84, 8.456, 19.845], [2.297, 6.757, 16.049], [9.124, 4.187, 18.524], [7.434, 6.695, 21.739], [6.064, 1.028, 16.673], [5.091, 8.034, 14.135], [0.902, 5.1, 19.908], [7.565, 2.342, 17.016], [9.37, 0.739, 14.73], [4.24, 3.034, 14.511], [5.167, 1.618, 13.964], [8.067, 6.224, 16.052], [7.809, 4.261, 14.451], [7.947, 9.862, 13.644], [3.1, 4.935, 15.954], [0.962, 6.565, 14.795], [4.495, 10.365, 17.524], [4.322, 2.865, 19.407], [9.424, 8.927, 16.599], [6.083, 4.648, 16.454], [1.821, 3.179, 14.443], [3.406, 10.14, 16.178], [2.059, 5.01, 18.582], [1.778, 3.373, 18.092], [3.555, 8.336, 15.532], [5.877, 6.231, 14.394], [4.525, 3.852, 16.065], [9.705, 5.617, 14.151], [1.439, 1.257, 12.897], [4.916, 1.208, 12.281]]}, "structure_after_r2SCAN": {"cell_angstrom": [10.5, 10.5, 29.0], "elements": "Si O Si Si Si O O O O Si O O Si O O O O O Si O O Si O O Si Si O Si O Si O O O O Si O O Si O Si O O O Si Si O Si Si Si O Si O O O Si O O O O O O O O Si O O O O O Si O O Hf O Hf O O O O O O Hf O O O Hf Hf O Hf O O Hf Hf Hf O O Hf O Hf O O Hf Hf Hf O Hf O O O Hf O O Hf Hf Hf O O O O O O Hf O O Hf O O O O O O O O O O Hf O O Hf Hf O O O O Al O O Eu O O O Eu O O Eu Al Al O O O Al Eu O O", "tags": "00001001110001000001110011011001110110111000011011000011100110111100100022121212221221212222211121112112212222112212212112211122222111111211111111111111111111111111", "positions_angstrom": [[8.664, 9.329, 6.444], [10.185, 8.838, 6.383], [7.684, 6.596, 6.297], [7.259, 2.282, 8.723], [9.25, 7.528, 11.417], [2.057, 10.131, 6.365], [5.978, 1.662, 7.93], [2.309, 5.689, 11.202], [4.108, 7.081, 12.414], [2.855, 2.429, 9.225], [9.453, 3.037, 5.451], [3.985, 9.291, 7.841], [4.941, 5.082, 6.471], [9.848, 10.343, 9.396], [10.035, 4.465, 7.7], [1.264, 8.725, 8.429], [8.048, 9.364, 7.964], [1.68, 3.224, 8.497], [7.469, 8.053, 8.764], [3.308, 9.741, 12.806], [3.585, 7.373, 9.764], [2.007, 10.277, 13.603], [6.226, 5.941, 5.954], [8.746, 0.332, 5.834], [5.277, 4.378, 9.39], [3.763, 6.369, 11.04], [8.416, 2.32, 7.608], [9.04, 0.668, 10.57], [4.25, 3.151, 9.4], [5.539, 1.998, 6.384], [4.389, 0.881, 6.113], [10.021, 6.066, 11.842], [0.078, 8.178, 10.744], [7.756, 1.42, 9.968], [3.386, 0.126, 7.155], [2.344, 2.246, 10.752], [0.311, 4.608, 10.095], [2.026, 5.938, 6.318], [8.699, 7.698, 12.922], [4.747, 10.038, 11.968], [6.773, 3.744, 9.293], [6.88, 1.986, 5.461], [7.811, 8.13, 5.696], [4.512, 8.522, 9.142], [0.859, 4.606, 8.614], [10.198, 1.747, 11.056], [1.213, 1.261, 11.284], [1.22, 8.806, 6.808], [0.842, 5.132, 11.503], [4.956, 5.308, 10.672], [9.922, 4.499, 6.071], [8.8, 5.603, 5.675], [1.813, 5.718, 7.919], [5.887, 7.891, 8.623], [6.97, 5.011, 14.889], [0.896, 4.208, 12.824], [5.872, 9.128, 12.75], [4.932, 5.23, 8.074], [3.539, 5.602, 5.852], [1.54, 10.286, 10.678], [1.825, 9.08, 16.929], [0.9, 5.006, 5.554], [4.705, 9.613, 10.397], [0.57, 9.346, 9.754], [8.609, 10.242, 11.77], [8.071, 7.753, 10.272], [4.967, 3.49, 6.16], [1.839, 7.519, 6.065], [0.816, 9.301, 14.014], [8.409, 1.913, 6.037], [7.998, 6.759, 7.912], [3.024, 1.074, 8.398], [6.423, 4.204, 21.676], [7.535, 2.454, 21.385], [5.251, 9.485, 19.1], [10.256, 9.451, 21.188], [4.81, 2.337, 17.124], [7.865, 0.705, 23.199], [6.935, 1.373, 14.836], [5.056, 0.701, 23.151], [10.255, 2.447, 21.184], [3.759, 9.451, 22.774], [0.951, 0.606, 19.442], [2.287, 9.45, 21.382], [7.536, 9.456, 21.386], [7.526, 4.612, 17.834], [1.171, 0.701, 21.665], [3.765, 4.628, 18.737], [1.173, 7.701, 21.667], [2.614, 7.702, 23.197], [2.614, 0.704, 23.191], [9.011, 2.451, 22.772], [1.173, 4.2, 21.666], [8.795, 2.349, 15.461], [10.379, 3.564, 15.274], [6.402, 4.496, 19.413], [6.424, 7.705, 21.674], [3.448, 0.066, 19.522], [0.192, 2.315, 18.662], [1.236, 5.909, 17.6], [5.007, 9.454, 21.192], [4.971, 6.21, 19.098], [0.147, 10.066, 15.864], [9.01, 9.453, 22.774], [7.867, 4.202, 23.202], [10.338, 5.922, 19.101], [10.308, 0.702, 23.144], [5.057, 4.202, 23.15], [2.285, 5.951, 21.384], [6.42, 0.704, 21.675], [4.9, 0.164, 15.101], [6.732, 8.231, 15.136], [3.759, 5.95, 22.776], [3.757, 2.451, 22.775], [7.599, 7.798, 16.894], [10.254, 5.95, 21.184], [5.057, 7.701, 23.147], [6.227, 7.767, 19.648], [2.614, 4.201, 23.196], [8.663, 6.496, 18.23], [6.003, 0.822, 19.398], [9.013, 5.951, 22.775], [7.867, 7.707, 23.201], [2.309, 0.44, 15.119], [2.055, 9.288, 18.994], [10.133, 1.255, 17.01], [5.006, 5.952, 21.191], [10.309, 4.199, 23.141], [5.006, 2.451, 21.192], [2.286, 2.453, 21.379], [10.309, 7.696, 23.143], [3.687, 7.872, 18.816], [6.134, 6.396, 17.491], [6.883, 9.567, 17.566], [0.925, 7.684, 19.561], [2.318, 6.78, 16.13], [9.373, 4.035, 18.508], [7.535, 5.955, 21.391], [6.124, 0.837, 16.765], [5.196, 7.659, 13.956], [1.118, 4.242, 19.547], [7.636, 2.516, 17.099], [9.52, 0.697, 14.605], [4.21, 2.859, 14.484], [5.283, 1.503, 14.014], [8.088, 5.885, 15.752], [7.955, 3.905, 14.213], [8.009, 9.644, 13.757], [3.103, 4.816, 16.138], [1.151, 6.491, 14.753], [4.442, 10.17, 17.37], [4.035, 2.161, 19.198], [9.285, 8.729, 16.117], [6.101, 4.336, 16.077], [1.838, 3.009, 14.465], [3.537, 9.822, 15.949], [2.202, 4.451, 18.029], [1.879, 2.751, 17.679], [3.731, 8.084, 15.346], [6.008, 5.852, 13.943], [4.508, 3.673, 16.025], [9.785, 5.579, 14.124], [1.511, 1.201, 12.901], [5.12, 1.066, 12.333]]}, "run_times": ["melt and quench of 2 cells with the learned potential PET-MAD, 64 runs (164 atoms): 2,429 to 6,359 s each on 4 vCPUs (AMD EPYC, Intel Xeon).", "r²SCAN relaxation in VASP, 128 runs (164 atoms): 1,006 to 4,947 s each on 16 vCPUs (AMD EPYC, Intel Xeon).", "HSE06 single point in VASP, 4 runs (164 atoms): 1,212 to 1,855 s each on 16 vCPUs (AMD EPYC)."]}